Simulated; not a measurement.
{"formula": "KNpTaO6", "space_group": "Imma", "property": "refractive index and optical absorption", "method": {"name": "r²SCAN by independent particles, moved to HSE06's gap, without excitons, local fields, phonons or spin–orbit coupling", "program": "dft", "known_error": "We have no test on magnets, and in our tests on 54 other crystals with direct gaps over 1.2 eV, it missed the refractive index measured below the gap by 3% on average."}, "notes": ["In a magnet one shift for all transitions is crude, and those within an ion's own shell, which colour many such crystals, are missing. With Np, spin–orbit coupling could lower the edge by anything from almost nothing to about 1.2 eV, and no value from this spectrum is corrected for that. If p, d or f levels of Np form a band edge, spin–orbit coupling mixes them, which can brighten a weak or forbidden transition, though not one that parity forbids. r²SCAN misplaces the f levels of Np, so the transitions from or to them are unreliable.", "Spin–orbit coupling, which is left out, splits a partly filled f shell, and may change the gap and this spectrum markedly.", "The onsets share the error of HSE06's gap. We have no test on such magnets, and in our tests on four magnetic dioxides of actinides HSE06 missed the measured gap by 0.3 eV on average.", "The remaining notes are on the crystal's structure and ground state.", "A partly filled 5f shell has several states in r²SCAN, and a calculation can end in one that is up to 0.1 eV per atom above the lowest, with another gap and another ranking of the magnetic orders.", "The ground state's moments on neptunium are the spins alone, without the orbital moments that spin–orbit coupling brings. The real moments on neptunium, and their order, may be quite different, or they may vanish.", "r²SCAN puts the filled 5f levels of neptunium too high and the empty ones too low, so the real gap may be much wider than r²SCAN's, as it was by 1.5 to 2 eV in our tests of three dioxides.", "With spin–orbit coupling a gap in r²SCAN is usually too narrow, so it needn't be nearer the real one than the gap without.", "r²SCAN can choose the wrong magnetic order, or give one to a crystal that really has none."], "caution": "The crystal's structure or ground state is in some doubt; see the notes after the results.", "structure": {"cell": {"a": 7.403, "b": 7.774, "c": 10.662}, "sites": [["K", "4e", 0, 0.25, 0.5778], ["Np", "4a", 0, 0, 0], ["Ta", "4c", 0.25, 0.25, 0.25], ["O", "4e", 0, 0.25, 0.3075], ["O", "4e", 0, 0.25, 0.9273], ["O", "16j", 0.1975, 0.0679, 0.1239]], "relaxed_in": "r²SCAN", "starting_structure": "a calculated one from the Alexandria database"}, "values": {"refractive_index_at_long_wavelengths": 2.01, "electronic_permittivity": 4.06, "refractive_index_at_589_nm": 2.09, "refractive_index_at_589_nm_by_polarisation": {"along a": 2.09, "along b": 2.09, "along c": 2.07}, "birefringence_at_long_wavelengths": 0.021, "birefringence_at_589_nm": 0.025, "abbe_number": 19, "onset_of_direct_absorption_at_1_per_μm_eV": 3.97, "onset_above_band_gap_eV": 0.52, "onset_of_direct_absorption_at_10_per_μm_eV": 4.18, "direct_absorption_at_589_nm_per_μm": 0, "efficiency_of_an_ideal_solar_cell_0.5_μm_thick_by_direct_absorption_percent": 0.1}, "ground_state": {"method": "r²SCAN", "program": "dft", "energy_above_hull_meV_per_atom": 61, "magnetic_order": "antiferromagnetic"}, "notes_on_the_results": {"notes": ["Every transition is moved up by 1.52 eV, which makes the least direct gap 3.45 eV, as in HSE06. That is also its band gap.", "The transition across r²SCAN's least direct gap is forbidden or nearly so: its Kane energy 2|p|²/m is under 0.01 eV. The first transition at that point whose mean Kane energy is 1 eV or more lies 1.21 eV higher.", "Direct absorption that is under 1 per μm, but can still matter in a thick piece, begins at the least direct gap of 3.45 eV.", "The polarisations' onsets lie close together: their spread, from where one reaches 1 per μm to where all do, is 0.07 eV.", "Up to 10 eV, the mean ε₂, smoothed by 0.1 eV, has peaks of 4.2 at 5.5 eV and 5.1 at 7.3 eV.", "The remaining notes are on the crystal's structure and ground state.", "The ground state's band edges weren't searched for again with spin–orbit coupling, so its gap with that may be too wide."]}, "run_times": {"this_property": ["HSE06 single point with band energies, 2 runs (36 atoms, 18 k-points, bands at 6 k-points, spin-polarised): 5.1 to 12 min each on 32 vCPUs.", "PBEsol+U single point, 2 runs (36 atoms, 4 k-points, spin-polarised): 35 to 41 s each on 4 vCPUs (Intel Xeon).", "PBEsol+U search for the lowest filling of the orbitals (36 atoms, 4 k-points, spin-polarised, light settings): 2.3 min on 4 vCPUs (Intel Xeon).", "r²SCAN single point with independent-particle optics, 2 runs (36 atoms, 64 k-points, spin-polarised): 50 s (1 k-point for the optics, 122 empty bands) and 22 min (191 empty bands, k·p interpolation between the k-points) on 16 vCPUs.", "Together these used 16 vCPU-hours."]}}